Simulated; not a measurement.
{"formula": "CsKTiS3", "space_group": "C2/c", "property": "orbital make-up of the electronic states", "method": {"name": "r²SCAN+rVV10, with Löwdin's projections of the states", "program": "our DFT code", "known_error": "In our tests on 61 crystals, our DFT code and VASP agreed within 0.05 eV on a centre and 1 point on a share nine times in ten, but another choice of orbitals often changes a share by 10 to 60% of itself, and typically moves a centre by 0.1 eV, or by 0.3 for an early metal's d and 0.7 for a metal's p."}, "notes": ["Our DFT code projects the states on free atoms' orbitals, made orthogonal by Löwdin's method, and our own script averages over energy, so counts and shares are approximate.", "A shell's centre is the mean energy of the middle 80% of its filled states, over all its element's atoms, and its marks are the means around their 10% and 90% points. Its count includes its share of the bonds, so a formally empty shell has one too.", "Energies are from the valence-band top, and states are counted down to −17 eV. A shell may have gaps between its marks, so its centre is a mean and needn't be a level. Weight in a distant band can pull a mark far out, and the centre too.", "The shares of the highest filled and the lowest empty state are means over any states that are degenerate with them. Those within 0.3 eV can differ, since a flatter band nearby can outweigh that state.", "The rest of the states lies in shells that aren't named, such as most elements' outer s, or in no orbital, as between the atoms. Most metals' empty p shells aren't projected on, so their neighbours' counts and shares take in part of that weight.", "The empty d shell of Cs isn't projected on, so the other atoms' shares take in part of that weight.", "These states are calculated without spin–orbit coupling, which would split Cs 5p.", "The remaining notes are on the crystal's structure and ground state.", "The gap in r²SCAN+rVV10 is typically 20 to 30% too narrow, by our tests."], "values": {"filled_shells": {"Cs 5p": {"electrons_per_atom": 6.0, "centre_eV": -7.98, "lower_mark_eV": -8.2, "upper_mark_eV": -7.8}, "K 3p": {"electrons_per_atom": 6.0, "centre_eV": -13.29, "lower_mark_eV": -13.4, "upper_mark_eV": -12.8}, "Ti 3d": {"electrons_per_atom": 2.6, "centre_eV": null, "lower_mark_eV": null, "upper_mark_eV": -1.3}, "S 3p": {"electrons_per_atom": 4.9, "centre_eV": -1.89, "lower_mark_eV": -3.2, "upper_mark_eV": -0.6}}, "shares_within_0.3_eV_of_the_valence_band_top_percent": {"S 3p": 93, "Ti 3d": 2, "the rest": 5}, "shares_within_0.3_eV_of_the_conduction_band_bottom_percent": {"Ti 3d": 77, "S 3p": 15, "the rest": 8}, "shares_of_the_highest_filled_state_percent": {"S 3p": 97, "Ti 3d": 1, "the rest": 3}, "shares_of_the_lowest_empty_state_percent": {"Ti 3d": 82, "S 3p": 8, "the rest": 9}}, "structure": {"cell": {"a": 7.304, "b": 14.487, "c": 6.673, "beta": 103.26}, "sites": [["Cs", "4e", 0, 0.2567, 0.25], ["K", "4e", 0, 0.5919, 0.25], ["Ti", "4e", 0, 0.9554, 0.25], ["S", "4e", 0, 0.8013, 0.25], ["S", "8f", 0.2096, 0.0392, 0.5012]], "relaxed_in": "r²SCAN+rVV10", "starting_structure": "a calculated one from the Alexandria database"}, "ground_state": {"method": "r²SCAN+rVV10", "program": "our DFT code", "energy_above_hull_meV_per_atom": 32, "magnetic_order": "none"}, "notes_on_the_results": {"notes": ["Part of Ti 3d lies far down, among the s bands, which pull its lower mark down to −6.6 eV, and can pull its centre too, which comes out at −2.35 eV, so neither is given as a value.", "The highest energy at which Cs 5p holds most of the states is −7.72 eV, and the next band begins 4.00 eV above that. The highest energy at which K 3p holds most of the states is −13.17 eV, and the next band begins 0.65 eV above that."]}, "run_times": {"this_property": ["Our DFT code, r²SCAN+rVV10 single point with density of states (12 atoms, 4×4×4 k-mesh, 9×9×9 k-mesh for the density of states): 42 s on 16 vCPUs (Intel Xeon)."]}}